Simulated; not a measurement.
{"formula": "MgMnB4", "space_group": "Cmmm", "property": "plasma frequency and Fermi velocity", "method": {"name": "r²SCAN", "program": "The DFT code and BoltzTraP2 26.3.1", "known_error": "In our tests on 28 metals, its plasma frequencies missed the measured ones by 13% in the median and were mostly too high, most of all in the magnets Fe and FeSn, at 1.7 and 2.6 times the measured."}, "notes": ["BoltzTraP2 interpolated the bands from 2200 irreducible k-points. The sums over the Fermi surface are at 300 K, without spin–orbit coupling. The plasma frequency is Drude's, unscreened. All electrons are taken to have one mean free path λ, which isn't calculated. Correlations that make electrons heavier are left out.", "These are the figures of the magnetic order that is given, and can change much with that order.", "The remaining notes are on the crystal's structure and ground state.", "r²SCAN can give a metal moments that are too large, or that the real one lacks, and can choose the wrong order."], "caution": "Some of these results are doubtful; see the notes after them.", "structure": {"cell": {"a": 7.128, "b": 9.15, "c": 3.201}, "sites": [["Mg", "4i", 0, 0.1962, 0], ["Mn", "4g", 0.3265, 0, 0], ["B", "4h", 0.1234, 0, 0.5], ["B", "4j", 0, 0.406, 0.5], ["B", "8q", 0.2245, 0.3412, 0.5]], "relaxed_in": "r²SCAN", "starting_structure": "a calculated one, made by putting other elements into a structure from the Materials Project or the Crystallography Open Database and relaxing it with the learned potential PET-OMat"}, "values": {"plasma_frequency_eV": 0.54, "rms_fermi_velocity_1e5_m_per_s": 1.25, "resistivity_times_mean_free_path_1e-16_ohm_m2": 238, "lowest_plasma_frequency_eV": 0.46, "highest_plasma_frequency_eV": 0.58, "resistivity_times_mean_free_path_along_best_axis_1e-16_ohm_m2": 191, "resistivity_times_mean_free_path_along_worst_axis_1e-16_ohm_m2": 355}, "ground_state": {"method": "r²SCAN", "program": "dft", "energy_above_hull_meV_per_atom": 7, "magnetic_order": "antiferromagnetic"}, "notes_on_the_results": {"notes": ["The plasma frequency is 0.58 eV along b, 0.58 along c and 0.46 along a, with a root mean square of 0.54. On their own k-mesh, these sums have 0.062 states per eV and atom at the Fermi level.", "The resistivity times λ is 191 × 10⁻¹⁶ Ω m² along b, 220 along c and 355 along a, with a harmonic mean of 238.", "In this method it has few carriers, whose number rests on a slight overlap of the bands, so these figures are only rough.", "The remaining notes are on the crystal's structure and ground state.", "The crystal lies 7 meV per atom above another structure of this formula, one from OQMD in space group Pbam."]}, "run_times": {"this_property": ["r²SCAN single point with band energies, 8 runs (12 atoms, 882 k-points, spin-polarised): from 19 s (bands at 126 k-points) to 55 s (bands at 1,100 k-points) on 16 vCPUs (AMD EPYC), summing to 4.6 min.", "BoltzTraP2, band interpolation and Boltzmann transport, 4 runs (12 atoms, 8 bands): from 3 s (126 irreducible k-points) to 24 s (2,200 irreducible k-points) on 4 vCPUs (Intel Xeon), summing to 35 s.", "Together these used 76 vCPU-minutes."]}}